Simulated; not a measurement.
{"material": "amorphous C₆₀H₄₀ at 2.391 g/cm³", "nominal_atomic_percent": {"C": 60.0, "H": 40.0}, "how_its_cells_were_made": "Learned potentials (NEPs) cooled 6 melts of about 140 atoms (starting temperature 4000 K) at 8.8 to 140 K/ps, at the stated density. Of several coolings of each, the amorphous one of lowest energy was annealed by the learned potential PET-MAD. The amorphous ones were 6 from NEP89. VASP, in r²SCAN+rVV10 without spin, then relaxed each glass's atoms at 0 K. Springs hindered gas molecules from forming while it was hot. The density is an input. So fast a quench leaves far more dangling bonds than a real film has, and the composition may really crystallise or unmix.", "cell": "Number 4 of 6. One cell's values scatter about the glass's.", "atoms_in_the_cell": {"C": 84, "H": 56}, "structure": {"method": "A learned potential's quench, last relaxed in r²SCAN+rVV10 by our DFT code.", "cubic_cell_side_angstrom": 9.045, "positions_angstrom": {"C": [[8.19, 8.6, 7.67], [2.61, 2.02, 6.32], [4.39, 0.83, 0.1], [8.42, 1.81, 0.54], [1.26, 1.91, 5.73], [1.3, 7.28, 3.64], [5.98, 2.35, 1.2], [7.93, 1.66, 3.68], [6.1, 3.22, 2.44], [4.96, 7.94, 4.73], [8.92, 6.64, 1.74], [7.46, 7.39, 4.0], [0.41, 7.76, 2.58], [0.01, 2.92, 1.49], [6.01, 4.77, 4.83], [5.66, 2.5, 3.75], [1.94, 6.47, 6.42], [3.46, 8.91, 0.27], [8.47, 0.95, 7.16], [2.72, 8.3, 8.24], [0.79, 2.7, 4.76], [2.32, 1.82, 1.8], [7.35, 2.85, 5.69], [4.13, 2.24, 3.53], [3.84, 5.97, 8.45], [2.63, 6.87, 8.6], [0.49, 0.74, 6.14], [8.31, 7.05, 0.53], [8.3, 8.34, 0.07], [5.85, 4.08, 8.07], [7.35, 8.85, 2.11], [3.59, 7.24, 4.75], [2.86, 7.37, 6.05], [7.62, 5.96, 8.91], [2.97, 5.42, 1.42], [3.75, 2.25, 2.06], [0.13, 1.75, 8.26], [6.45, 5.61, 6.0], [6.53, 1.22, 3.98], [8.31, 6.51, 4.76], [3.23, 8.47, 6.89], [0.61, 6.43, 4.54], [5.51, 6.77, 2.57], [3.2, 3.25, 4.17], [5.98, 3.3, 5.05], [6.2, 1.74, 7.76], [6.2, 0.13, 3.02], [3.07, 4.76, 0.05], [8.46, 0.38, 1.14], [1.38, 2.9, 2.19], [1.89, 0.6, 2.52], [4.41, 5.76, 7.11], [0.07, 5.35, 2.09], [6.19, 6.38, 8.38], [4.78, 1.73, 1.11], [7.73, 4.63, 0.39], [4.54, 0.14, 6.75], [3.45, 7.97, 1.44], [1.68, 3.29, 3.74], [1.78, 4.73, 8.27], [1.48, 5.58, 5.36], [4.89, 2.86, 5.98], [8.59, 4.24, 1.38], [2.6, 7.63, 3.69], [0.8, 8.96, 1.76], [8.11, 8.02, 3.03], [5.22, 2.88, 7.45], [1.58, 6.18, 7.83], [2.56, 6.82, 1.05], [5.97, 7.75, 3.65], [6.61, 0.58, 5.43], [6.96, 2.27, 0.08], [7.18, 3.65, 8.56], [4.88, 7.41, 1.34], [5.8, 5.36, 7.33], [7.9, 5.84, 5.98], [3.02, 8.62, 2.72], [3.42, 3.14, 5.67], [3.27, 0.72, 6.17], [8.36, 2.8, 4.54], [4.99, 6.57, 0.13], [7.16, 1.55, 6.54], [5.28, 0.58, 7.98], [5.38, 8.81, 5.66]], "H": [[7.41, 8.9, 5.26], [6.66, 5.03, 3.99], [8.52, 4.99, 6.2], [5.86, 8.76, 8.3], [3.92, 1.29, 3.98], [0.1, 0.2, 5.27], [3.88, 5.14, 6.43], [0.93, 4.38, 8.85], [6.07, 6.6, 5.77], [8.06, 5.79, 7.93], [1.8, 3.75, 1.7], [6.37, 6.17, 2.22], [7.64, 3.65, 6.33], [7.89, 3.55, 7.76], [5.31, 4.28, 9.0], [1.47, 4.34, 3.72], [6.87, 8.16, 1.44], [5.02, 5.07, 4.53], [1.08, 1.25, 8.43], [3.87, 0.08, 3.12], [1.87, 4.05, 7.43], [4.3, 2.66, 7.97], [4.83, 6.06, 3.01], [3.58, 4.23, 3.84], [5.44, 4.09, 2.32], [1.58, 0.87, 3.53], [8.22, 3.74, 4.0], [8.93, 7.96, 7.2], [7.26, 8.26, 7.22], [4.52, 6.72, 6.67], [6.42, 7.31, 7.87], [3.96, 5.34, 1.84], [0.73, 5.18, 2.9], [4.91, 1.82, 5.76], [5.33, 0.37, 2.46], [1.32, 8.64, 0.87], [8.61, 0.83, 3.79], [1.69, 8.67, 8.27], [1.18, 0.03, 6.56], [3.24, 0.48, 5.12], [2.23, 1.68, 0.73], [2.31, 5.04, 2.17], [5.47, 8.28, 1.11], [8.01, 1.97, 2.65], [3.81, 6.18, 4.63], [1.04, 4.67, 5.73], [0.4, 2.73, 7.9], [7.08, 3.64, 2.55], [2.49, 2.25, 7.39], [8.14, 6.58, 6.73], [3.76, 3.31, 1.84], [0.6, 6.54, 8.11], [3.57, 3.8, 0.04], [3.04, 4.03, 6.13], [2.34, 5.31, 4.76], [1.56, 6.93, 1.35]]}}, "density": {"method": "It's an input.", "g_per_cm3": 2.39}, "pressure": {"method": "The static pressure at that density, in r²SCAN+rVV10 by our DFT code.", "known_error": "It was within 1.5 GPa of VASP's in 19 films. It depends on the quench, and isn't a prediction of a deposited film's stress.", "caution": "Some of these results are doubtful; see the notes after them.", "gpa": 22.5, "notes_on_the_results": {"caution": ["At this density the quenched network is strongly compressed, so the values below aren't those of a film that is free of stress."]}}, "thermal_conductivity": {"method": "Calculated by the harmonic theory of Allen and Feldman, in r²SCAN+rVV10 without spin, by our plane-wave PAW DFT code. That relaxed the cell's atoms again at its volume, to 0.003 eV/Å, and found its force constants by perturbation theory, at 500 eV and the k-point (¼, ¼, ¼). They were interpolated to 4×4×4 wavevectors. The long-ranged forces of the Born charges are left out in this cell, where the filled and empty levels at that k-point, which may be a defect's, lie within 0.5 eV, and the levels there are smeared by 0.05 eV. A mode's diffusivity sums its couplings to the others by the heat flux, and we gave that sum's delta function a Gaussian's standard deviation of 2.7 meV, which is four spacings of the lower half of the modes. The modes have Bose–Einstein statistics, and the structure is frozen at every temperature. Anharmonicity, the long free paths of sound waves, any electrons' heat and a film's interfaces are left out.", "known_error": "It failed its check, and can read far too low. For 17 films of silicon nitride, silicon and carbon at room temperature, it gave a median 0.7 of the measured value, and 0.4 to 1.0 for eight in ten. It told them apart no better than one constant does. Hydrogenated silicon came out at a third of the measured value, and a bulk diamond-like carbon at under a tenth. Three carbon films read 0.8 to 1.5 at room temperature, and 0.4 to 0.9 at 100 K.", "cautions": ["Some of these results are doubtful; see the notes after them."], "at_300_k_w_per_m_k": 1.46, "along_x_y_and_z_at_300_k_w_per_m_k": [1.62, 1.15, 1.6], "by_temperature_w_per_m_k": {"100 K": 0.384, "150 K": 0.685, "200 K": 0.975, "250 K": 1.23, "300 K": 1.46, "400 K": 1.8, "500 K": 2.05, "600 K": 2.22}, "notes_on_the_results": {"cautions": ["In this cell, halving or doubling the Gaussian changes the value at 100 K by 31%."]}}, "run_times": ["r²SCAN+rVV10 relaxation, perturbation theory and Allen–Feldman sums in our DFT code (140 atoms): 413 s on 16 vCPUs (AMD EPYC)."]}